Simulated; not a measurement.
{"formula": "Ge3Si2O(PO4)6", "space_group": "P-31c", "property": "lattice thermal conductivity", "of": {"temperature_K": 600}, "method": {"name": "the phonons' Boltzmann equation with three-phonon, four-phonon and isotope scattering, and wave-like tunnelling between branches, on forces from r²SCAN", "program": "The DFT code, phono3py 4.13 and FourPhonon 1.3, with our own scripts for the force constants", "known_error": "In our test of r²SCAN near 300 K on 7 crystals with such strongly damped phonons, it was typically a factor of 1.4 from the measured value, and mostly too low."}, "notes": ["The conductivity is a mean over directions, for the perfect lattice as it is at 0 K, whether or not that survives to this temperature.", "The force constants were fitted to the forces in 24 randomly displaced supercells, with Born charges found by perturbation theory with r²SCAN.", "The strongest bonds set the cubic forces' share, which says little of a loosely held atom.", "The carriers' medians are weighted by the heat that each mode carries, and that of the free path needn't be the product of the other two. These medians follow whichever modes still carry the heat, so more scattering can raise them.", "Branches are counted from the lowest at each wavevector.", "The phonons' mesh has 75 wavevectors, and a listed mode's share of the heat is that of all its equivalent wavevectors together. The modes nearest Γ also stand for the longer waves that the mesh misses, so their shares, and those of the lowest frequencies, depend on the mesh. The four-phonon rates are sampled at random, so the lifetime and share of a mode that is scattered mostly that way can be far off.", "Tunnelling between branches is in the conductivity, and is left out of the shares of the heat and of the medians.", "An element's sites are numbered in the order in which the structure lists them.", "Wavevectors q are in the reciprocal axes of the conventional cell.", "The remaining notes are on the crystal's structure and ground state.", "The gap in r²SCAN is typically 20 to 30% too narrow, by our tests."], "caution": "Some of these results are doubtful; see the notes after them.", "structure": {"cell": {"a": 7.98, "c": 16.496}, "sites": [["Ge", "2c", "1/3", "2/3", 0.25], ["Ge", "4f", "1/3", "2/3", 0.5241], ["Si", "4e", 0, 0, 0.1531], ["P", "12i", 0.0475, 0.3855, 0.3922], ["O", "2a", 0, 0, 0.25], ["O", "12i", 0.0463, 0.207, 0.8828], ["O", "12i", 0.1155, 0.5405, 0.9105], ["O", "12i", 0.1373, 0.4717, 0.311], ["O", "12i", 0.1988, 0.4445, 0.4592]], "relaxed_in": "r²SCAN", "starting_structure": "a measured one from the Crystallography Open Database"}, "values": {"conductivity_W_per_m_K": 1.8, "conductivity_by_axis_W_per_m_K": {"a": 1.8, "b": 1.8, "c": 1.9}, "isotopically_pure_conductivity_W_per_m_K": 1.8, "conductivity_in_100_nm_grains_W_per_m_K": 1.7, "conductivity_by_axis_within_one_100_nm_grain_W_per_m_K": {"a": 1.6, "b": 1.6, "c": 1.8}, "frequency_below_which_heat_is_carried_in_100_nm_grains_cm-1": {"50%": 77, "90%": 316}, "percent_of_heat_by_the_lowest_three_branches_in_100_nm_grains": 33, "lattice_thermal_diffusivity_mm2_per_s": 0.65, "isochoric_heat_capacity_MJ_per_m3_K": 2.75, "heat_carriers": {"median_free_path_nm": 3.5, "median_speed_km_per_s": 2.8, "median_lifetime_ps": 1.5, "percent_of_heat_capacity_that_carries_half_the_heat": 0.53}, "frequency_below_which_heat_is_carried_cm-1": {"50%": 61, "90%": 288}, "percent_of_heat_by_frequency_cm-1": {"0 to 50": 30, "50 to 100": 33, "100 to 150": 11, "150 to 200": 7, "200 to 250": 6, "250 to 300": 4, "300 to 350": 2, "350 to 400": 1, "400 to 450": 1, "over 450": 5}, "percent_of_heat_by_branch": {"1": 5, "2": 3, "3": 30, "4": 10, "5": 7, "6": 2, "7 to 216": 42}, "modes_that_carry_the_most_heat": [{"branch": 3, "at": "q = (1/5, 0, 0)", "equivalent_wavevectors": 6, "frequency_cm-1": 44, "speed_km_per_s": 4.2, "lifetime_ps": 12, "percent_of_heat": 22.1}, {"branch": 4, "at": "q = (1/5, 0, 0)", "equivalent_wavevectors": 6, "frequency_cm-1": 62, "speed_km_per_s": 5.1, "lifetime_ps": 3.4, "percent_of_heat": 8.8}, {"branch": 3, "at": "q = (1/5, 0, 1/3)", "equivalent_wavevectors": 12, "frequency_cm-1": 53, "speed_km_per_s": 3.3, "lifetime_ps": 3.5, "percent_of_heat": 6.2}, {"branch": 5, "at": "q = (0, 0, 1/3)", "equivalent_wavevectors": 2, "frequency_cm-1": 50, "speed_km_per_s": 6.2, "lifetime_ps": 5.7, "percent_of_heat": 5.4}, {"branch": 1, "at": "q = (1/5, 0, 1/3)", "equivalent_wavevectors": 12, "frequency_cm-1": 44, "speed_km_per_s": 2.3, "lifetime_ps": 2.8, "percent_of_heat": 2.3}, {"branch": 6, "at": "q = (1/5, 0, 1/3)", "equivalent_wavevectors": 12, "frequency_cm-1": 70, "speed_km_per_s": 2.8, "lifetime_ps": 1.1, "percent_of_heat": 1.3}, {"branch": 5, "at": "q = (1/5, 0, 1/3)", "equivalent_wavevectors": 12, "frequency_cm-1": 69, "speed_km_per_s": 2.8, "lifetime_ps": 1.2, "percent_of_heat": 1.0}, {"branch": 12, "at": "q = (1/5, 1/5, 0)", "equivalent_wavevectors": 6, "frequency_cm-1": 106, "speed_km_per_s": 2.9, "lifetime_ps": 2.1, "percent_of_heat": 1.0}], "heat_capacity_weighted_anharmonic_linewidth_percent_of_frequency": 5.2, "that_linewidth_without_four_phonon_scattering_percent": 3.3, "cubic_forces_at_classical_thermal_displacements_percent_of_harmonic": 17, "four_phonon_percent_of_heat_carrying_phonons_scattering": 28, "tunnelling_percent_of_conductivity": 59}, "ground_state": {"method": "r²SCAN", "program": "dft", "energy_above_hull_meV_per_atom": 0, "magnetic_order": "none"}, "notes_on_the_results": {"notes": ["The conductivity would be 25% higher without four-phonon scattering, and 2% higher in the relaxation-time approximation.", "Our own correction for the longest sound waves, which phono3py's mesh samples poorly, gives 8% of the conductivity.", "The grains' walls are taken to scatter every phonon. The conductivity in grains includes 1.1 W/(m K) of tunnelling, which was calculated again with the walls' scattering added to the modes' widths. The values by axis within one grain include tunnelling.", "Tunnelling isn't calculated again for the mean values without four-phonon scattering and with one isotope of each element, but is held at 1.1 W/(m K).", "By the fitted force constants, the lowest optical mode at Γ is 36 cm⁻¹, with 77% of its kinetic energy on O (46% on O4 and 13% on O2) and 13% on Ge (12% on Ge2); and the lowest mode of the waves that double the cell, at M, is 37 cm⁻¹, with 73% of its kinetic energy on O (40% on O4 and 14% on O2), 12% on Ge (11% on Ge2) and 12% on P. Under 40 cm⁻¹ the fit can be off by tens of cm⁻¹, and can hide a weak instability. A mode can be low because its atoms are heavy, so these shares needn't show which atom is held most loosely.", "At 600 K its phonons are strongly damped. Heat then also shifts their frequencies, which is left out, and can change the value by a third or more.", "A separate calculation of its harmonic spectrum, by frozen waves, found no imaginary mode at its own wavevectors."]}, "run_times": {"this_property": ["Drawing of randomly displaced supercells: 6 s on 4 vCPUs (AMD EPYC).", "r²SCAN single point, 28 runs: from 18 s (216 atoms, 2 k-points) to 71 s (360 atoms, 2 k-points) on 16 vCPUs (AMD EPYC), summing to 18 min.", "r²SCAN DFPT permittivity and Born charges with their ground state (72 atoms, 12 k-points, further k-points of its own for the field's response): 44 s on 16 vCPUs (AMD EPYC).", "phono3py and FourPhonon, phonon Boltzmann transport with three-phonon scattering and randomly sampled four-phonon processes, after a fit of force constants to given forces (72 atoms, 75 three-phonon q-points): 18 min on 16 vCPUs (AMD EPYC).", "Together these used 9.9 vCPU-hours."]}}